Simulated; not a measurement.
{"formula": "CsGdZnTe3", "space_group": "Cmcm", "property": "the f ion's valence, multiplet and levels, and the gap that they leave", "method": {"name": "the Hubbard-I limit, starting from the crystal as relaxed in r²SCAN+rVV10", "program": "Elk 10.2.4; Quantum ESPRESSO 7.5 for the free ion's tabulated level and orbital", "run_in": "PBEsol", "as_run": ["Hubbard-I limit, from all-electron PBEsol without spin in Elk, with Gd's 4f electrons held in its core. The model omits their mixing with the bands, and their crystal field. The count is changed on every Gd at once, so a dilute one's levels may differ."], "by_quantity": ["effective moment of the f ion: the free ion's multiplets, at 300 K", "position of the lowest empty 4f level, valence of the f ion: Hubbard-I limit"], "in_general": "All-electron PBEsol holds the f electrons in the core. Half an electron more or fewer gives the energy to gain or lose one. The free ion's multiplets are added, scaled to the lanthanides' measured spectra and ionisation energies (NIST). Mixing, crystal field and relaxation are left out. The loss energy is within 0.4 eV of EuO's and Ce₂O₃'s measured gaps, the gain energy 1 eV under Eu₂O₃'s (arXiv:1203.6771, cond-mat/0503667). Elk gives the crystal's levels, Quantum ESPRESSO the free ion's level and orbital, and TRIQS its multiplets. Our own scripts integrate the orbital's repulsion, add these up and choose the valence.", "caveats": ["PBEsol puts the filled bands too high.", "The f level, and any gap that it sets, moves by about 0.3 eV with the size of the sphere in which the f electrons are held."]}, "notes": ["Hubbard-I limit, from all-electron PBEsol without spin in Elk, with Gd's 4f electrons held in its core. The model omits their mixing with the bands, and their crystal field. The count is changed on every Gd at once, so a dilute one's levels may differ.", "The free ion's ground multiplet is ⁸S7/2, with g = 1.99 and a saturated moment of 7.0 μB, and the next lies 3.7 eV higher. Its effective moment at 300 K is 7.9 μB."], "structure": {"cell": {"a": 4.413, "b": 16.711, "c": 11.714}, "sites": [["Cs", "4c", 0, 0.2563, 0.25], ["Gd", "4a", 0, 0, 0], ["Zn", "4c", 0, 0.5403, 0.25], ["Te", "4c", 0, 0.9419, 0.25], ["Te", "8f", 0, 0.376, 0.5592]], "relaxed_in": "r²SCAN+rVV10", "starting_structure": "a measured one from the Crystallography Open Database"}, "values": {"f_ion's_valence_in_the_Hubbard-I_limit": 3, "energy_to_lift_an_f_electron_into_the_empty_bands_in_the_Hubbard-I_limit_in_eV": 9.1, "energy_to_bring_an_electron_from_the_filled_bands_into_the_f_shell_in_the_Hubbard-I_limit_in_eV": 5.0, "gap_in_the_Hubbard-I_limit_where_it_is_zero_or_a_4f_level_sets_it_in_eV": null, "PBEsol_gap_of_the_bands_other_than_f_at_the_valence_in_the_Hubbard-I_limit_in_eV": 1.2, "free_f_ion's_effective_moment_at_300_K_in_μB": 7.9}, "notes_on_the_results": {"notes": ["Gd is trivalent here, with seven 4f electrons. For each Gd, it would cost 9.1 eV to lift one into the empty bands and 5.0 eV to bring one in from the filled bands.", "With trivalent Gd, the other bands have a gap of 1.2 eV, which PBEsol usually makes 1 to 2 eV too small. PBEsol puts the filled bands too high. With Eu³⁺ filling the cells of 15 hosts, the cost of gaining an electron came out 0.2 to 2 eV under the peak of its charge-transfer absorption in them (Dorenbos, J. Mater. Chem. C 11, 8129, 2023), and least so beside Ti, V or S. The 4f levels lie outside that gap, though they may lie just inside the true one.", "Before rounding, the two costs add up to 14.1 eV. Of that, 1.2 eV is the bands' gap, and +5.1 eV comes from Hund's rules and spin–orbit coupling. The other 7.8 eV is mostly the screened repulsion U between evenly spread 4f electrons, and partly the Fermi level's shift as the other bands fill or empty.", "Leaving the ion in an excited multiplet gives further strong peaks, which cost up to 0.6 eV more in photoemission (for the strongest peak)."]}, "run_times": {"this_calculation": ["Elk, PBEsol all-electron ground state with f electrons in the core, 3 runs (12 atoms): 3.2 to 4.8 min each on 16 vCPUs (AMD EPYC), summing to 12 min."]}}